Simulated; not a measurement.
{"formula": "Ta6WAl", "space_group": "Pm-3", "property": "Bader charges", "method": {"name": "r²SCAN, with Bader's analysis of the density", "program": "our DFT code", "known_error": "In our tests on over 100 crystals, our DFT code's and VASP's mean charges of an element differed by 0.01 e in the median, and by about 0.3 e at most, in perchlorates, where our DFT code's match a calculation with all the electrons."}, "notes": ["A Bader charge is not an oxidation state: in a salt it's usually smaller, and in an alloy it also counts how the atoms share the space.", "Our own script averages the atoms' charges, and gives any maximum of the density on a bond between two like atoms of a non-metal or metalloid to those atoms.", "Electrons between the atoms, as in an electride, count as an atom's unless the density has a maximum there.", "The values leave out spin–orbit coupling."], "structure": {"cell": {"a": 5.194}, "sites": [["Ta", "6f", 0.2467, 0, 0.5], ["W", "1a", 0, 0, 0], ["Al", "1b", 0.5, 0.5, 0.5]], "relaxed_in": "r²SCAN", "starting_structure": "a calculated one from the Alexandria database"}, "values": {"mean_charges_e": {"Ta": 0.22, "W": -1.25, "Al": -0.05}, "mean_basin_volumes_Å3": {"Ta": 17.4, "W": 21.4, "Al": 14.5}}, "ground_state": {"method": "r²SCAN", "program": "our DFT code", "energy_above_hull_meV_per_atom": 40, "magnetic_order": "none"}, "run_times": {"this_property": ["Our DFT code, r²SCAN single point with Bader charges (8 atoms, 686 k-points): 52 s on 4 vCPUs (AMD EPYC)."]}}